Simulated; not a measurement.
{"film": "amorphous In–Ga–Zn oxide (In:Ga:Zn = 2:1:1)", "defect": "an oxygen vacancy", "method": "Plane-wave PAW DFT in VASP 6.6.1, with the potentials In_d, Ga_d_GW, Zn, O and H, at 450 eV, in a periodic amorphous cell of about 72 metal atoms, made self-consistent at the one k-point (¼, ¼, ¼). Each run begins with a rough one in PBEsol, which in a charged cell gives a BRMIX warning, as it starts from neutral atoms. Every run is a single point at a structure that r²SCAN relaxed in our DFT code, in a cell that a learned potential had quenched. A defect's structure is a minimum from a search about one site. It needn't be the lowest there, nor its charge the stable one. The cell has one defect for about 100 O, and a uniform background cancels any charge. Its O are matched to the perfect film's by the least movement, which also names any vacant site, and a distance from the defect is from the nearest of that site and its H. r²SCAN and LAK are meta-GGAs, and HSE06 is a screened hybrid. A shift is a core electron's binding energy, as XPS sees it, less its element's mean in the perfect cell. An initial-state shift has no hole, and is that of the depth of r²SCAN's 1s level, for the metals too. A shift with the hole comes from the cost in total energy of taking an electron from one atom's O 1s, In 3d, Ga 2p or Zn 2p shell and out of the cell, while the valence electrons relax, without spin, and the atoms and the other core electrons are held. That cost less the 1s level's depth is set against its mean over eight O, or two atoms of that metal, drawn at random from the perfect cell, and the difference is added to the initial-state shift. A defect's cell is aligned with the perfect one on the levels of the half of the atoms that lie furthest from the defect. The atoms described are any hydroxyl's O, the nearest metal to any H on metal and, where electrons are trapped, the nearby metal or pair of metals whose spheres gain most s electrons in r²SCAN. Beside an H, those must also match the metals that hold the electrons in our DFT code. If that leaves no O or no metal, the most changed one is added, which is that within 4 Å whose 1s level the defect moves most, up or down. In, Ga and Zn count as bonded to O within 2.65, 2.35 and 2.5 Å, and to H within 2.45, 2.2 and 2.25, and H to O within 1.3.", "film's_making": "The film is modelled by 8 cubic, periodic and stoichiometric cells of 171 atoms, with no surface and no hydrogen of their own. A learned potential cooled each from a melt, at 10 K/ps from 1,900 to 700 K, at no pressure. r²SCAN relaxed the cells to zero pressure, though a cube keeps a shear stress of about 1 GPa, and aged them: it put a vacancy (neutral, and +2) or a proton at each O, or a hydride beside each metal atom, relaxed, undid that and relaxed again, and kept any form that was over 0.04 eV lower with no O–O or metal–metal bond. A wider search can still find lower ones. A sputtered or ALD film isn't made so, and its structure may differ.", "known_errors": "An initial-state shift can have the wrong sign beside a defect: in our first 450 or so defects, r²SCAN's hole added 0.4 to 1.0 eV at a hydroxyl, and took 0.3 to 1.0 eV from a metal with trapped electrons, 0.2 ± 0.1 from a hydride's metal and 0.1 ± 0.2 from an O beside a vacancy. Beside a charged defect that was alone, with no free carriers, the shifts would be roughly 0.2 eV higher for each positive charge and lower for each negative one, which can be 100% of them, and that isn't added. The few drawn atoms leave the zero of the shifts with a hole unsure by about 0.04 eV, or 8% of a shift of 0.5 eV. In five defects' cells, a cutoff of 600 eV or four k-points moved r²SCAN's shifts by at most 0.01 eV, or 2% of their mean size. Between gases, such shifts were within about 5% of those of PySCF with all electrons, though each metal had only two or three gases. No larger cell was tried, and no second code has repeated a film.", "lab_check": "Against hydroxyls' measured O 1s shifts in eight crystalline hydroxides and oxyhydroxides, r²SCAN's were 14% (0.16 eV) off on average, mostly too small, which passes our bar of 25%. LAK's and HSE06's were 12% off. In amorphous InGaZnO₄, ZnGa₂O₄ and ZnAl₂O₄, seven separations of O 1s from a metal's line, less the same in that metal's own oxide, were 92% (0.23 eV) off in r²SCAN, which misses that bar, though the sources themselves scatter by 0.1 to 0.3 eV. The shifts of metal–metal bonds in GaSe and InSe had the right sign and were 33% too small, but are too few for a test. No shift at a vacancy or a hydride was checked.", "series": "XPS shifts: oxygen vacancies in amorphous In–Ga–Zn oxide (In:Ga:Zn = 2:1:1)", "cell": {"name": "cell 7, site 149", "atoms_with_no_defect": "In36 Ga18 Zn18 O99", "side_Å": 13.11, "film's_density_g/cm³": 6.1}, "charge": "0", "metals_about_the_vacant_site_in_the_perfect_film": "In3Zn", "atoms_within_4_Å_of_the_defect_or_described_below,_by_their_numbers_in_this_cell,_xyz_in_Å": "the vacant site: 0.00 0.00 0.00; Zn 67: -1.02 -0.28 1.13; In 28: -0.40 -1.57 -1.32; In 21: 2.11 -0.23 0.01; O 120: -1.85 1.46 0.45; In 33: -0.01 2.47 0.70; O 160: 0.01 0.39 2.61; O 161: 1.46 -2.19 -0.50; O 76: 1.93 1.85 0.28; O 108: 0.55 -0.35 -2.77; O 92: -2.49 -1.00 -1.57; O 78: 0.04 2.83 -1.60; O 80: -2.55 -1.39 1.57; O 148: 2.73 -1.06 1.83; In 32: -3.17 0.90 -1.03; Zn 71: 1.18 -1.03 3.17; Zn 57: -1.29 -2.94 2.05; O 134: 3.47 -0.43 -1.56; O 84: 0.52 -2.79 2.60", "about_this_form": ["In r²SCAN this form's highest filled level lies over the conduction edge or within 0.3 eV of it, so in a larger cell the band may take its electrons."], "atoms": [{"line": "O 1s of atom 76", "is": "the most changed O within 4 Å", "neighbours_(and_how_many_O_each_metal_has)": "In at 2.08 Å (5 O), In at 2.10 Å (4 O), In at 2.27 Å (4 O), In at 2.30 Å (5 O)", "from_the_defect_Å": 2.69, "in_the_perfect_film": "In at 2.10 Å (6 O), In at 2.15 Å (5 O), In at 2.19 Å (4 O), In at 2.25 Å (5 O)", "moved_from_there_Å": 0.1, "initial-state_shift_in_r²SCAN_eV": 0.74, "of_which_the_change_from_the_perfect_film_eV": 0.41, "shift_with_the_hole_eV": {"r²SCAN": 0.35, "LAK": 0.32, "HSE06": 0.36}}, {"line": "In 3d of atom 28", "is": "a metal with a share of the trapped electrons", "neighbours": "O at 2.11, 2.12, 2.13 and 2.18 Å; nearest metal Zn at 2.83 Å", "from_the_defect_Å": 2.09, "in_the_perfect_film": "O at 2.09, 2.11, 2.12, 2.14 and 2.16 Å; nearest metal In at 3.14 Å", "moved_from_there_Å": 0.15, "s_electrons_gained_in_r²SCAN": 0.08, "initial-state_shift_in_r²SCAN_eV": 0.11, "of_which_the_change_from_the_perfect_film_eV": 0.22, "shift_with_the_hole_eV": {"r²SCAN": -0.65, "LAK": -0.68, "HSE06": -0.78}}, {"line": "Zn 2p of atom 67", "is": "a metal with a share of the trapped electrons", "neighbours": "O at 1.93, 1.94 and 2.04 Å; nearest metal Zn at 2.83 Å", "from_the_defect_Å": 1.55, "in_the_perfect_film": "O at 1.89, 1.89, 1.99 and 2.07 Å; nearest metal In at 2.89 Å", "moved_from_there_Å": 0.49, "s_electrons_gained_in_r²SCAN": 0.05, "initial-state_shift_in_r²SCAN_eV": 0.69, "of_which_the_change_from_the_perfect_film_eV": 0.89, "shift_with_the_hole_eV": {"r²SCAN": -0.31, "LAK": -0.38, "HSE06": -0.42}}], "other_atoms_within_4_Å": {"columns": "the atom (and its neighbours), its distance from the defect in Å, its initial-state shift in r²SCAN, and the change in that from the perfect film, in eV", "rows": ["In 21 (4 O, was 5 O) 2.12 0.48 0.59", "O 120 (In3Zn) 2.39 0.48 0.21", "In 33 (5 O, was 6 O) 2.57 0.68 0.18", "O 160 (InZn2) 2.63 -0.15 0.34", "O 161 (In3Zn) 2.68 -0.12 0.30", "O 108 (In2Ga) 2.84 -0.10 0.09", "O 92 (In4) 3.11 0.61 -0.14", "O 78 (In3Zn) 3.25 -0.15 -0.03", "O 80 (InGaZn2) 3.30 -0.13 -0.03", "O 148 (In3Zn) 3.45 0.12 0.01", "In 32 (4 O) 3.46 0.48 0.02", "Zn 71 (4 O) 3.54 -0.20 0.18", "Zn 57 (4 O) 3.81 -0.44 -0.03", "O 134 (In2Ga) 3.83 -0.03 -0.04", "O 84 (InZn2) 3.85 -0.50 -0.04"]}, "initial-state_shifts_in_r²SCAN_of_the_cell's_98_O": {"mean_change_from_the_perfect_film_of_the_11_within_4_Å_eV": 0.1, "greatest_eV": {"here": 0.87, "at_the_same_sites_in_the_perfect_film": 0.89}, "number_over_+0.8_eV": {"here": 3, "at_the_same_sites_in_the_perfect_film": 2}}, "mean_seconds_for_one_hole_on_16_vCPUs,_with_the_last_two_starting_from_r²SCAN's_orbitals": {"the start in PBEsol": 355, "r²SCAN": 543, "LAK": 684, "HSE06": 3880}, "run_times": ["r²SCAN ground state, with core levels and field gradients, in VASP, 2 runs (170 to 171 atoms): 644 to 651 s each on 16 vCPUs (AMD EPYC, Intel Xeon).", "single points with a core hole in r²SCAN, then LAK, then HSE06, in VASP, 3 runs (170 atoms): 4,877 to 6,425 s each on 16 vCPUs (AMD EPYC).", "LAK ground state, with core levels and field gradients, in VASP (170 atoms): 912 s on 16 vCPUs (AMD EPYC).", "HSE06 ground state, with core levels and field gradients, in VASP (170 atoms): 3,117 s on 16 vCPUs (AMD EPYC)."]}